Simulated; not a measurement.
{"formula": "TiN", "space_group": "Fm-3m", "property": "the optical frequencies, with the atoms that move in each", "method": {"name": "lattice dynamics at Γ, starting from the crystal as relaxed in PBE+D3", "program": "our DFT code", "run_in": "PBE+D3", "as_run": ["Our DFT code calculated the vibrations at Γ by perturbation theory in PBE+D3, for the relaxed crystal."], "in_general": "The harmonic frequencies at the zone centre of the primitive cell are calculated in the ground state's own method and magnetic order, for a metal or an insulator. They leave out the longitudinal shift, anharmonicity and the rest of the zone, so they can't show that a crystal is stable. Against 15 or more crystals' measurements, r²SCAN's and HSE06's highest frequency was typically 2 or 3% off, more if soft. Our DFT code gives the force constants, or VASP the forces on displaced atoms, from which our own scripts take them. The scripts impose the crystal's symmetry and the acoustic sum rule, and find the modes."}, "notes": ["Our DFT code calculated the vibrations at Γ by perturbation theory in PBE+D3, for the relaxed crystal."], "values": {"lowest_optical_vibration_at_Γ_in_cm⁻¹": 538, "highest_vibration_at_Γ_without_the_longitudinal_shift_in_cm⁻¹": 538}, "structure": {"cell": {"a": 4.206}, "sites": [["Ti", "4a", 0, 0, 0], ["N", "4b", 0.5, 0.5, 0.5]], "relaxed_in": "PBE+D3", "starting_structure": "a measured one from the Crystallography Open Database"}, "notes_on_the_results": {"notes": ["Optical vibrations at Γ in cm⁻¹: 538 (×3). Its kinetic energy is 77% N and 23% Ti.", "Each element's frequency in cm⁻¹, if one of its atoms moved in every primitive cell, all in step, with the other atoms held, as a root mean square over sites and directions: Ti 256 and N 473. That leaves out the forces between an atom and its own copies, the nearest 3.0 Å away, so an atom that moved alone could be far faster. The root mean square of all the frequencies at Γ, with the three acoustic ones as zero, is 380 cm⁻¹."]}, "run_times": {"this_calculation": ["Our DFT code, PBE+D3 DFPT Γ-point phonons with their ground state (2 atoms, 22×22×22 k-mesh): 37 s on 4 vCPUs (Intel Xeon)."]}}